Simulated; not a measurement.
{"formula": "YTaSn", "space_group": "P4/nmm", "property": "electric field gradients and quadrupole couplings", "method": {"name": "r²SCAN", "program": "dft", "known_error": "In our tests on 74 crystals, none a known magnet or with a U, 83 quadrupole couplings lay typically 10% from the measured ones, but small ones can be far off, and in four salts with nearly degenerate d orbitals Fe's Mössbauer splittings were mostly 1.6 to 3 times too large."}, "notes": ["The gradients are for atoms at rest. Vzz is the tensor's principal value of largest size. A coupling is the size of eQVzz/h, for the isotope's tabulated quadrupole moment Q (Stone, IAEA, INDC(NDS)-0833, 2021).", "Spin–orbit coupling is left out, which can move the gradients at and beside Ta and Sn. In our tests it moved some heavy elements' by next to nothing, and Bi's in Bi₂Se₃ by over half.", "The gradients are those of the magnetic state, whose order, uneven filling of the orbitals or slight distortion can give a site a gradient or an asymmetry that the structure's symmetry forbids. Where it makes a site's atoms differ, the largest is given. An NQR line leaves out the hyperfine field of that order, which would split it.", "The remaining notes are on the crystal's structure and ground state.", "r²SCAN can give a metal moments that are too large, or that the real one lacks, and can choose the wrong order."], "caution": "Some of these results are doubtful; see the notes after them.", "structure": {"origin_choice": 2, "cell": {"a": 4.179, "c": 8.169}, "sites": [["Y", "2c", 0.25, 0.25, 0.349], ["Ta", "2a", 0.75, 0.25, 0], ["Sn", "2c", 0.25, 0.25, 0.7505]], "relaxed_in": "r²SCAN", "starting_structure": "a calculated one from the Alexandria database"}, "values": {"sites": {"Y": {"Vzz_1e21_V_per_m2": -3.53, "asymmetry": 0.0}, "Ta": {"Vzz_1e21_V_per_m2": 9.22, "asymmetry": 0.0, "Vzz_axis": "along c", "isotope": "181Ta", "quadrupole_coupling_size_MHz": 706, "highest_NQR_line_MHz": 151}, "Sn": {"Vzz_1e21_V_per_m2": -1.06, "asymmetry": 0.0}}}, "ground_state": {"method": "r²SCAN", "program": "dft", "energy_above_hull_meV_per_atom": 107, "magnetic_order": "ferromagnetic"}, "notes_on_the_results": {"notes": ["By Löwdin's projections, Ta's d orbitals hold 4.07 electrons, and dxy + dx²−y² − (dxz + dyz)/2 − dz² is +0.14, with z along the axis of Vzz. These counts move charge from anions to cations, so they compare only between sites with like neighbours, and to about 0.03 electron. A positive imbalance makes Vzz more positive, but uneven p orbitals, which aren't counted, often outweigh it.", "At Y and Sn, a coarser mesh of k-points may change the gradient by up to a quarter, or by 0.04 × 10²¹ V/m² where it is small."]}, "run_times": {"this_property": ["r²SCAN single point with electric field gradients, 2 runs (6 atoms, spin-polarised): 22 s (2,744 k-points) and 28 s (1,280 k-points) on 16 vCPUs.", "r²SCAN single point (6 atoms, 576 k-points, spin-polarised): 66 s on 4 vCPUs (Intel Xeon).", "Together these used 18 vCPU-minutes."]}}